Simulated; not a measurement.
{"formula": "CaAl2Se4", "space_group": "Cccm", "property": "Seebeck coefficient against doping and temperature", "of": {"carriers": "holes"}, "method": {"name": "Boltzmann equation at a constant relaxation time, on r²SCAN's bands with spin–orbit coupling and without rVV10", "program": "The DFT code and BoltzTraP2 26.3.1", "known_error": "In our only tests with gaps over 1 eV in r²SCAN, on three oxides and TiCoSb, whose gaps reach 2.2 eV, it fell short of all 14 measured coefficients, typically by a third. Our checks add no k-points between the lines that a note describes, so a value can occasionally be off by several times what they show, above all where many bands cross near an edge, as in a supercell."}, "notes": ["Each mass is that of one parabolic band with as many holes and the same conductivity or Seebeck coefficient.", "The values without an axis are for grains of all orientations side by side.", "While one sign of carrier conducts, the coefficient depends on how the relaxation time changes with energy, and not on its length. The second set of values has scattering in proportion to the density of states, which in doped crystals missed measurements by more, nearly always falling short, and sometimes had the wrong sign.", "The highest power factor is sought among the dopings of 10¹⁷ to 10²¹ per cm³ that give the coefficient the carriers' own sign, and leave the Fermi level within 0.5 eV of the gap.", "Doping only moves the Fermi level in the static crystal's bands, which is crude at 10²¹ per cm³. Phonon drag and polarons are left out, and whether the crystal can be so doped or so heated isn't calculated.", "The remaining notes are on the crystal's structure and ground state.", "The gap in r²SCAN+rVV10 is typically 20 to 30% too narrow, by our tests."], "caution": "The crystal's structure or ground state is in some doubt; see the notes after the results.", "values": {"net_doping_per_cm3": [1e+18, 1e+19, 1e+20, 1e+21], "seebeck_coefficient_microvolt_per_K": {"300 K": [582, 386, 203, 66], "600 K": [684, 486, 291, 117], "900 K": [734, 536, 339, 152]}, "seebeck_coefficient_with_scattering_by_density_of_states_microvolt_per_K": {"300 K": [495, 300, 126, 39], "600 K": [610, 412, 222, 75], "900 K": [672, 474, 279, 106]}, "seebeck_coefficient_by_axis_microvolt_per_K": {"a": {"300 K": [589, 393, 213, 80], "600 K": [700, 502, 308, 132], "900 K": [749, 551, 354, 164]}, "b": {"300 K": [563, 366, 185, 52], "600 K": [662, 464, 270, 101], "900 K": [715, 517, 320, 138]}, "c": {"300 K": [620, 422, 231, 72], "600 K": [703, 505, 308, 125], "900 K": [746, 548, 350, 159]}}, "conductivity_over_relaxation_time_1e18_per_ohm_m_s": {"300 K": [0.036, 0.36, 3.4, 25], "600 K": [0.029, 0.28, 2.8, 23], "900 K": [0.024, 0.24, 2.3, 20]}, "conductivity_over_relaxation_time_by_axis_1e18_per_ohm_m_s": {"a": {"300 K": [0.022, 0.22, 2.1, 19], "600 K": [0.019, 0.19, 1.9, 18], "900 K": [0.017, 0.17, 1.7, 16]}, "b": {"300 K": [0.059, 0.58, 5.3, 31], "600 K": [0.04, 0.4, 3.8, 27], "900 K": [0.03, 0.3, 2.9, 23]}, "c": {"300 K": [0.026, 0.27, 2.8, 26], "600 K": [0.026, 0.26, 2.6, 24], "900 K": [0.024, 0.24, 2.3, 21]}}, "fermi_level_below_the_valence_band_top_eV": {"300 K": [-0.1, -0.04, 0.03, 0.15], "600 K": [-0.28, -0.16, -0.04, 0.13], "900 K": [-0.48, -0.3, -0.12, 0.1]}, "conductivity_mass_in_electron_masses": {"300 K": [0.79, 0.79, 0.83, 1.1], "600 K": [0.99, 0.99, 1.0, 1.2], "900 K": [1.2, 1.2, 1.2, 1.4]}, "seebeck_mass_in_electron_masses": {"300 K": [2.0, 2.0, 2.1, 2.3], "600 K": [2.2, 2.2, 2.2, 2.2], "900 K": [2.1, 2.1, 2.1, 2.1]}, "highest_power_factor_over_relaxation_time_1e10_W_per_m_K2_s": {"300 K": 16, "600 K": 34, "900 K": 48}, "doping_at_that_power_factor_per_cm3": {"300 K": 3e+20, "600 K": 5e+20, "900 K": 8e+20}, "seebeck_coefficient_at_that_power_factor_microvolt_per_K": {"300 K": 141, "600 K": 162, "900 K": 173}, "gap_of_these_bands_eV": 3.46}, "structure": {"cell": {"a": 6.209, "b": 10.594, "c": 10.605}, "sites": [["Ca", "4a", 0, 0, 0.25], ["Al", "8l", 0.0013, 0.2613, 0], ["Se", "8k", 0.25, 0.25, 0.1724], ["Se", "8l", 0.2327, 0.9215, 0]], "relaxed_in": "r²SCAN+rVV10", "starting_structure": "a calculated one from the Materials Project"}, "ground_state": {"method": "r²SCAN+rVV10", "program": "dft", "energy_above_hull_meV_per_atom": 6, "magnetic_order": "none"}, "notes_on_the_results": {"notes": ["The bands have a gap of 3.46 eV, against a gap of 3.50 eV without spin–orbit coupling.", "Within 0.3 eV of their top, the valence bands have maxima at the zone-boundary point k = (0, 0, 0.5) (one valley, shared by 2 bands), at a point near k = (0, 0.47, 0) (2 valleys, 0.04 eV lower) and at the zone-boundary point k = (0, 1, 0) (one valley, 0.18 eV lower). Here k is in the reciprocal axes of the conventional cell. Valleys with a barrier of under 15 meV between them count as one. Where two bands cross, the interpolation can make the crossing look like a valley.", "The sums count the calculated bands' states within 1.2 eV of the band edges, with BoltzTraP2's limit on the Fermi function's argument (fd._FD_XMAX) set to 60. For the second set, our script finds the mean squared velocity at each energy in bins of 0.005 meV, on up to eight randomly shifted k-meshes.", "BoltzTraP2 interpolated the bands from 644 k-points that symmetry leaves distinct, and misses further points near the edges by about 1 meV. The crystal's lattice planes lie up to 10.6 Å apart, so each k-point near a band edge was put on a line of 12 across the zone, at right angles to those planes. As a check, the sums were repeated with lines of half as many, and with a Fourier series that is smoother from one line to the next, each time with other random shifts. That changes the given tables of Seebeck coefficients and conductivities by 1% or less, with a coefficient's size taken as at least 86 μV/K and at most 500.", "The remaining notes are on the crystal's structure and ground state.", "The crystal lies 6 meV per atom above another structure of this formula, one from OQMD in space group Fddd."]}, "run_times": {"this_property": ["r²SCAN single point, 2 runs (14 atoms): 10 s (32 k-points) and 17 s (108 k-points) on 4 vCPUs (AMD EPYC).", "r²SCAN single point with band energies (14 atoms, 32 k-points, bands at 55 k-points): 11 s on 16 vCPUs (AMD EPYC).", "r²SCAN single point with band energies (14 atoms, 32 k-points, bands at 26 k-points): 19 s on 4 vCPUs (AMD EPYC).", "r²SCAN+SOC single point with band energies (14 atoms, 32 k-points, bands at 26 k-points): 43 s on 4 vCPUs (Intel Xeon 6975P-C).", "r²SCAN+SOC single point with band energies, 3 runs (14 atoms, 32 k-points): from 75 s (bands at 146 k-points) to 2.7 min (bands at 155 k-points) on 16 vCPUs, summing to 5.9 min.", "r²SCAN+SOC single point with band energies (14 atoms, 32 k-points, bands at 197 k-points): 2.2 min on 16 vCPUs (AMD EPYC).", "BoltzTraP2, band interpolation and Boltzmann transport, 3 runs (14 atoms, 17 bands): from 16 s to 24 s (both of those: 644 irreducible k-points) on 4 vCPUs (AMD EPYC), summing to 59 s.", "BoltzTraP2, band interpolation and search for valleys (14 atoms, 17 bands, 341 irreducible k-points): 2 s on 4 vCPUs (AMD EPYC).", "Together these used 2.4 vCPU-hours."]}}